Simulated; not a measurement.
{"formula": "NaFeCl3", "space_group": "P2_1/m", "property": "relaxed structure and formation energy", "method": {"name": "r²SCAN+U+rVV10 (U = 2.5 eV on Fe)", "program": "dft", "known_error": "On oxides and halides with a U in our tests, it missed measured formation enthalpies by 0.03 eV per atom and volumes by 2% on average. Its competing phases and elements may have used any of our builds. Put on one zero, their energies agreed within 0.13 meV per atom in nine of ten, but about one magnetic run in fifty ended in another state."}, "notes": ["A learned potential took the relaxation's first steps, and DFT finished it. No distortion of lower symmetry was looked for, except any that an order of spins or orbitals brings, so the crystal may be unstable against one.", "The hull is built from a list of measured and predicted phases of these elements, in the same method. Most of those were relaxed by a learned potential and then loosely by DFT, which in a few left the potential's cell as it was.", "The energies of the metals with a U, and of O₂, F₂ and Cl₂, each have a shift that is fitted to measured formation enthalpies.", "A label such as Cl1 counts that element's sites, in the structure's order.", "The formation energy is relative to bcc Na, Fe's fitted energy and Cl₂'s fitted energy.", "Its gap is called direct or indirect in the zone of the magnetic cell, which is twice as large as the crystal's primitive cell and folds its bands.", "In our tests on five chlorides and bromides, the gap in r²SCAN with a U was up to 1.5 eV too narrow.", "r²SCAN+U+rVV10 can choose the wrong magnetic order, or give one to a crystal that really has none."], "caution": "Some of these results are doubtful; see the notes after them.", "structure": {"cell": {"a": 6.912, "b": 3.764, "c": 8.876, "beta": 103.04}, "sites": [["Na", "2e", 0.2224, 0.25, 0.4486], ["Fe", "2e", 0.3579, 0.25, 0.84], ["Cl", "2e", 0.0251, 0.25, 0.6955], ["Cl", "2e", 0.5579, 0.25, 0.3341], ["Cl", "2e", 0.7024, 0.25, 0.9857]], "relaxed_in": "r²SCAN+U+rVV10 (U = 2.5 eV on Fe)", "before_relaxation": {"source": "a calculated one from the Alexandria database", "space_group": "P-1", "cell": {"a": 4.582, "b": 6.814, "c": 9.181, "alpha": 69.99, "beta": 89.66, "gamma": 86.27}, "sites": [["Na", "2i", 0.2349, 0.2616, 0.4424], ["Fe", "2i", 0.0015, 0.9558, 0.1606], ["Cl", "2i", 0.2339, 0.2131, 0.9768], ["Cl", "2i", 0.2416, 0.8706, 0.6917], ["Cl", "2i", 0.2548, 0.692, 0.3555]]}}, "values": {"formation_energy_eV_per_atom": -1.54, "energy_above_hull_meV_per_atom": 27, "band_gap_eV": 3.26, "gap_is_direct": false, "least_direct_gap_eV": 3.28, "density_g_per_cm3": 2.73, "volume_Å3_per_atom": 22.5, "magnetic_order": "antiferromagnetic", "kind_of_order_is_decided_in_this_method": false, "net_moment_μB_per_formula_unit": 0.0, "dimensions_of_bonding": 3, "is_polar": false, "nearest_neighbours_Å": {"Fe–Cl": 2.37, "Na–Cl": 2.67}, "neighbours": {"Na": "6 Cl at 2.67 to 2.87 Å [NaCl₆ octahedron, angles 76 to 109°]", "Fe": "6 Cl at 2.37 to 2.58 Å [FeCl₆ octahedron, angles 85 to 96°]", "Cl1": "1 Fe at 2.37 Å and 3 Na (2 at 2.67 and 1 at 2.83 Å)", "Cl2": "2 Fe at 2.58 Å and 3 Na (1 at 2.73 and 2 at 2.87 Å)", "Cl3": "3 Fe (1 at 2.44 and 2 at 2.53 Å)"}, "shortest_distances_of_other_pairs_Å": {"Na–Fe": 3.39, "Fe–Fe": 3.6, "Na–Na": 3.76}, "lowest_mixture_of_other_formulas": [{"formula": "FeCl2", "space_group": "C2/m", "share_of_atoms": 0.6, "formation_energy_eV_per_atom": -1.217, "structure_is_from": "the Materials Project"}, {"formula": "NaCl", "space_group": "Fm-3m", "share_of_atoms": 0.4, "formation_energy_eV_per_atom": -2.091, "structure_is_from": "the Materials Project"}], "energy_above_that_mixture_meV_per_atom": 27}, "notes_on_the_results": {"notes": ["The crystal's relaxation moved far from the starting structure.", "The crystal's relaxation began in space group P-1 with 10 atoms in the primitive cell, and ended within 0.03 Å of the higher symmetry of space group P2_1/m.", "Through its 6 Cl, Na shares a face with 1 Fe, edges with 6 Na, and corners with 6 Fe. Through its 6 Cl, Fe shares a face with 1 Na, edges with 4 Fe, and corners with 6 Na.", "Another structure of this formula, one built by analogy in space group R-3, lies 13 meV per atom below the crystal. That structure has a formation energy of −1.553 eV per atom and 22.1 Å³ per atom, and is listed with 10 atoms in its primitive cell. On its own mesh of k-points, that structure's gap is 3.0 eV in r²SCAN+U+rVV10 (a full calculation may find another magnetic order, and a gap that differs by about 1 eV).", "The magnetic order is undecided, since the lowest states are too close to rank with confidence.", "Occupations of the d shells' natural orbitals, out of 1 for each spin, with U = 2.5 eV on Fe: Fe, majority 1.00 × 5 and minority 0.99, 0.15, 0.08, 0.03 × 2.", "The electrons with a U may settle in several states, and this is the lowest that a search found in this cell."]}, "run_times": {"relaxation_and_ground_state": ["The learned potential PET-OMat, first guess at the structure, which DFT may not use (10 atoms): 11 s on 4 vCPUs (Intel Xeon).", "r²SCAN+U+rVV10 single point, 3 runs (10 atoms): from 11 s (48 k-points, light settings) to 37 s (36 k-points, spin-polarised) on 4 vCPUs (Intel Xeon), summing to 70 s.", "r²SCAN+U+rVV10 single point, 24 runs (spin-polarised): from 6 s (20 atoms, 24 k-points, light settings) to 33 s (20 atoms, 60 k-points, light settings) on 16 vCPUs, summing to 6.2 min.", "r²SCAN+U+rVV10 search for the lowest filling of the orbitals, 2 runs (spin-polarised, light settings): 2.1 min (20 atoms, 8 k-points) and 5.3 min (10 atoms, 12 k-points) on 4 vCPUs (Intel Xeon).", "r²SCAN+U+rVV10 relaxation, 6 runs (spin-polarised): from 15 s (10 atoms, 48 k-points, 3 steps) to 52 s (20 atoms, 96 k-points, 2 steps) on 16 vCPUs (Intel Xeon), summing to 3.7 min.", "r²SCAN+U+rVV10 single point with band energies, 2 runs (20 atoms, 96 k-points, spin-polarised): 32 s (bands at 46 k-points) and 47 s (bands at 80 k-points) on 16 vCPUs (Intel Xeon).", "Together these used 3.6 vCPU-hours."]}}